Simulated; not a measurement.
{"formula": "Mg3AgAu6", "space_group": "P2_1/m", "property": "electric field gradients and quadrupole couplings", "method": {"name": "r²SCAN", "program": "dft", "known_error": "These runs use's own PAW data, which differ from the ground state's."}, "notes": ["The gradients are for atoms at rest. Vzz is the tensor's principal value of largest size. A coupling is the size of eQVzz/h, for the isotope's tabulated quadrupole moment Q (Stone, IAEA, INDC(NDS)-0833, 2021). A site's number counts its element's sites in the structure's order.", "Spin–orbit coupling is left out, which can move the gradients at and beside Au. In our tests it moved some heavy elements' by next to nothing, and Bi's in Bi₂Se₃ by over half."], "caution": "Some of these results are doubtful; see the notes after them.", "values": {"sites": {"Mg1": {"Vzz_1e21_V_per_m2": -0.22, "asymmetry": 0.61, "isotope": "25Mg", "quadrupole_coupling_size_MHz": 1.04, "highest_NQR_line_MHz": 0.294}, "Mg2": {"Vzz_1e21_V_per_m2": -0.15, "asymmetry": 0.4, "isotope": "25Mg", "quadrupole_coupling_size_MHz": 0.712, "highest_NQR_line_MHz": 0.208}, "Mg3": {"Vzz_1e21_V_per_m2": 0.43, "asymmetry": 0.2, "isotope": "25Mg", "quadrupole_coupling_size_MHz": 2.05, "highest_NQR_line_MHz": 0.611}, "Ag": {"Vzz_1e21_V_per_m2": 3.39, "asymmetry": 0.18}, "Au1": {"Vzz_1e21_V_per_m2": -4.95, "asymmetry": 0.41, "Vzz_axis": "towards a neighbouring Au", "isotope": "197Au", "quadrupole_coupling_size_MHz": 65.5, "highest_NQR_line_MHz": 33.6}, "Au2": {"Vzz_1e21_V_per_m2": -9.31, "asymmetry": 0.11, "Vzz_axis": "towards a neighbouring Au", "isotope": "197Au", "quadrupole_coupling_size_MHz": 123, "highest_NQR_line_MHz": 61.7}, "Au3": {"Vzz_1e21_V_per_m2": 11.8, "asymmetry": 0.72, "Vzz_axis": "at 83° to its shortest bond (to Mg)", "isotope": "197Au", "quadrupole_coupling_size_MHz": 156, "highest_NQR_line_MHz": 84.2}, "Au4": {"Vzz_1e21_V_per_m2": 3.54, "asymmetry": 0.12, "Vzz_axis": "towards a neighbouring Mg", "isotope": "197Au", "quadrupole_coupling_size_MHz": 46.8, "highest_NQR_line_MHz": 23.4}, "Au5": {"Vzz_1e21_V_per_m2": 7.01, "asymmetry": 0.57, "Vzz_axis": "towards a neighbouring Mg", "isotope": "197Au", "quadrupole_coupling_size_MHz": 92.7, "highest_NQR_line_MHz": 48.8}, "Au6": {"Vzz_1e21_V_per_m2": -6.87, "asymmetry": 0.2, "Vzz_axis": "at 89° to its shortest bond (to Mg)", "isotope": "197Au", "quadrupole_coupling_size_MHz": 90.8, "highest_NQR_line_MHz": 45.7}}}, "structure": {"cell": {"a": 7.711, "b": 4.768, "c": 10.153, "beta": 111.24}, "sites": [["Mg", "2e", 0.0741, 0.25, 0.2245], ["Mg", "2e", 0.2916, 0.25, 0.0173], ["Mg", "2e", 0.6776, 0.25, 0.6201], ["Ag", "2e", 0.8848, 0.25, 0.4284], ["Au", "2e", 0.0852, 0.25, 0.7242], ["Au", "2e", 0.2883, 0.25, 0.5224], ["Au", "2e", 0.4698, 0.25, 0.3194], ["Au", "2e", 0.4989, 0.25, 0.8297], ["Au", "2e", 0.6885, 0.25, 0.1308], ["Au", "2e", 0.8961, 0.25, 0.9259]], "relaxed_in": "r²SCAN", "starting_structure": "a calculated one from the Alexandria database"}, "ground_state": {"method": "r²SCAN", "program": "dft", "energy_above_hull_meV_per_atom": 8, "magnetic_order": "none"}, "notes_on_the_results": {"notes": ["At Au1, a coarser mesh of k-points changes the gradient by 9%.", "At Au3, a coarser mesh of k-points changes the gradient by 5%.", "At Au4, a coarser mesh of k-points changes the gradient by 9%.", "At Au6, a coarser mesh of k-points changes the gradient by 8%.", "By Löwdin's projections in the DFT code, Au2's d orbitals hold 9.81 electrons, and dxy + dx²−y² − (dxz + dyz)/2 − dz² is +0.01, with z along the axis of Vzz; Au3's d orbitals hold 9.81 electrons, and dxy + dx²−y² − (dxz + dyz)/2 − dz² is −0.01, with z along the axis of Vzz; Au5's d orbitals hold 9.81 electrons, and dxy + dx²−y² − (dxz + dyz)/2 − dz² is 0.00, with z along the axis of Vzz. These counts move charge from anions to cations, so they compare only between sites with like neighbours, and to about 0.03 electron. A positive imbalance makes Vzz more positive, but uneven p orbitals, which aren't counted, often outweigh it.", "The gradient at Au1, Au2, Au3, Au4, Au5 and Au6 is less sure than the known error says. Those of linear gold(I) were 11 to 38% too small, and those of square-planar gold(III) up to 1.9 mm/s off, most of all where the measured one is near zero.", "At Mg1, Mg2, Mg3 and Ag, a coarser mesh of k-points may change the gradient by up to a quarter, or by 0.04 × 10²¹ V/m² where it is small."]}, "run_times": {"this_property": ["r²SCAN single point with electric field gradients (20 atoms, 560 k-points): 3.1 min on 16 vCPUs (Intel Xeon).", "r²SCAN single point with electric field gradients on a coarser k-mesh as a check (20 atoms, 270 k-points): 48 s on 16 vCPUs (Intel Xeon).", "r²SCAN single point (20 atoms, 270 k-points): 28 s on 16 vCPUs (AMD EPYC).", "Together these used 70 vCPU-minutes."]}}